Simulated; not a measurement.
{"formula": "CrFe3As4", "space_group": "Pm", "property": "orbital make-up of the electronic states", "method": {"name": "r²SCAN, with Löwdin's projections of the states", "program": "our DFT code", "known_error": "In our tests on 61 crystals, our DFT code and VASP agreed within 0.05 eV on a centre and 1 point on a share nine times in ten, but another choice of orbitals often changes a share by 10 to 60% of itself, and typically moves a centre by 0.1 eV, or by 0.3 for an early metal's d and 0.7 for a metal's p."}, "notes": ["Our DFT code projects the states on free atoms' orbitals, made orthogonal by Löwdin's method, and our own script averages over energy, so counts and shares are approximate.", "A shell's centre is the mean energy of the middle 80% of its filled states, over all its element's atoms, and its marks are the means around their 10% and 90% points. Its count includes its share of the bonds, so a formally empty shell has one too.", "Energies are from the Fermi level, and states are counted down to −12 eV, or −17 for Cr 3d, As 4s and As 4p. A shell may have gaps between its marks, so its centre is a mean and needn't be a level. Weight in a distant band can pull a mark far out, and the centre too.", "Densities of states are of both spins, and are converged to about 5%, except beside narrow peaks and in dips. Those at the Fermi level are averaged over about 0.1 eV, so beside a steep edge they take in its tail.", "The rest of the states lies in shells that aren't named, such as most elements' outer s, or in no orbital, as between the atoms. Most metals' empty p shells aren't projected on, so their neighbours' counts and shares take in part of that weight.", "The remaining notes are on the crystal's structure and ground state.", "r²SCAN puts the magnetic metals Cr, Fe and Co too low in energy beside many of their compounds, so one that has been made can seem unstable, most of all where that element is among its competing phases.", "r²SCAN can give a metal moments that are too large, or that the real one lacks, and can choose the wrong order."], "caution": "The crystal's structure or ground state is in some doubt; see the notes after the results.", "structure": {"cell": {"a": 5.532, "b": 3.465, "c": 6.203, "beta": 89.55}, "sites": [["Cr", "1a", 0, 0, 0], ["Fe", "1a", 0.4987, 0, 0.9193], ["Fe", "1b", 0.488, 0.5, 0.5073], ["Fe", "1b", 0.9912, 0.5, 0.4128], ["As", "1a", 0.2012, 0, 0.6312], ["As", "1a", 0.7047, 0, 0.2942], ["As", "1b", 0.2939, 0.5, 0.14], ["As", "1b", 0.7827, 0.5, 0.7858]], "relaxed_in": "r²SCAN", "starting_structure": "a calculated one from the Materials Project"}, "values": {"filled_shells": {"Cr 3d": {"electrons_per_atom": 5.1, "centre_eV": -2.26, "lower_mark_eV": -5.5, "upper_mark_eV": -0.6}, "Fe 3d": {"electrons_per_atom": 6.8, "centre_eV": -2.76, "lower_mark_eV": -4.8, "upper_mark_eV": -0.7}, "As 4s": {"electrons_per_atom": 1.7, "centre_eV": -11.8, "lower_mark_eV": -13.4, "upper_mark_eV": -7.5}, "As 4p": {"electrons_per_atom": 3.7, "centre_eV": -4.15, "lower_mark_eV": -6.7, "upper_mark_eV": -1.5}}, "states_at_the_fermi_level_per_eV_per_atom": 0.52, "mean_states_per_eV_per_atom_in_ranges_from_the_fermi_level": {"−1.5 to 0 eV": 0.72, "−0.3 to 0 eV": 0.49, "0 to 0.3 eV": 0.47, "0 to 1.5 eV": 0.71}, "shares_at_the_fermi_level_percent": {"Fe 3d": 55, "As 4p": 21, "Cr 3d": 17, "As 4s": 3, "the rest": 4}, "states_at_the_fermi_level_per_eV_per_atom_of_its_element": {"Cr 3d": 0.69, "Fe 3d": 0.76, "As 4s": 0.027, "As 4p": 0.22}}, "ground_state": {"method": "r²SCAN", "program": "our DFT code", "energy_above_hull_meV_per_atom": 49, "magnetic_order": "antiferromagnetic"}, "notes_on_the_results": {"notes": ["Within 1.5 eV of the Fermi level the density of states, per eV and atom and averaged over about 0.1 eV, is highest (0.96) at −1.15 eV. Within 1.5 eV of the Fermi level it is lowest (0.45) at +0.20 eV.", "The remaining notes are on the crystal's structure and ground state.", "Against the structure on which the magnetic orders were first compared, the lowest one's relaxation strains the crystal by up to 2.0% and shifts atoms by up to 0.11 Å."]}, "run_times": {"this_property": ["Our DFT code, r²SCAN single point with density of states (16 atoms, 210 k-points, 1,368-point k-mesh for the density of states, spin-polarised): 3.9 min on 16 vCPUs (AMD EPYC)."]}}